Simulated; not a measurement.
{"material": "amorphous Ti₆₉N₃₁", "family": "amorphous metals", "design": {"base": "Ti", "second": "N", "second_percent": 31, "third": null, "third_percent": 0, "fourth": null, "fourth_percent": 0}, "nominal_atomic_percent": {"N": 31.0, "Ti": 69.0}, "method": "One cell of this glass, which learned potentials quenched from the melt and DFT then relaxed. One cell's values scatter about the glass's. Where there is nitrogen, springs keep its atoms from pairing while a cell is hot, so a real melt might lose that nitrogen as gas. So fast a quench leaves more disorder than a real glass has, and the composition may really crystallise or unmix. VASP then calculated the cells in r²SCAN at one k-point, without spin. A cell counts as relaxed if no force is over 0.15 eV/Å. For the moduli, our DFT code relaxed the atoms of this cell further, to a tolerance of 0.01 eV/Å, in r²SCAN at one k-point, at VASP's volume and with spin treated as in VASP. No atom moved by more than 0.03 Å. Our DFT code then relaxed the atoms again under each of six strains, at ±1%. A cell gives no moduli if an atom then moves by over 0.15 Å. One k-point is coarse for a metal, so a finer mesh could move the moduli either way. The moduli are Voigt's averages, an upper bound. Neighbours are counted within the mean of their solid-angle shells (but within 0.4 Å of the sum of their covalent radii for a pair with N), and their means are over the atoms. The mean bond length averages each kind of bond's median. The formation energy is from the elements' crystals and molecules, whose runs had their own cutoff and k-meshes, with no correction.", "check_against_measurements": {"summary": "Against measurements on amorphous metals, this method's mean error, and its root-mean-square error in a change, were: density 3% high and 9% (31 cases); Young's modulus 9% low and 17% (58 cases, and 2 with no value). Over amorphous materials of all sorts, they were 1% high and 2% for 50 bond lengths, and 1% high and 13% for 53 coordination numbers. No formation energy or thermal conductivity was compared. Magnetisations were compared almost only for alloys rich in Fe, Co and Ni. The spins start parallel, so a dilute alloy can keep a moment here and really be no ferromagnet, as Co₄₅Y₅₅ did, with 0.12 T. Moduli for which DFT relaxed the atoms under strain, as here, weren't compared with measurements. In those that were, a learned potential proposed how the atoms shift, which relaxes them less fully, and so gives stiffer values. So this record's method is probably further below measured moduli, on average, than that comparison shows.", "properties": {"density": {"bar": "missed, with an error in a change of 9%, against a bar of 5.5% and 80% for predicting no change", "least_change_taken_as_resolved": "10%"}, "Young's modulus": {"bar": "unchecked", "least_change_taken_as_resolved": "22%"}}}, "atoms_in_the_cell": {"N": 32, "Ti": 71}, "density_g_per_cm3": 4.748, "youngs_modulus_gpa": 171.264, "mean_coordination": 10.602, "mean_bond_length_angstrom": 2.637, "formation_energy_ev_per_atom": -1.043, "bulk_modulus_gpa": 151.093, "shear_modulus_gpa": 65.314, "failures": [], "structure_from_the_learned_potential": {"cubic_cell_side_angstrom": 11.048, "positions_angstrom": {"N": [[5.537, 2.802, 1.29], [9.305, 6.244, 0.462], [7.286, 6.313, 6.834], [8.006, 3.195, 0.026], [4.683, 10.649, 2.846], [8.613, 9.849, 2.126], [9.533, 4.369, 8.397], [4.096, 8.846, 0.293], [10.865, 1.653, 8.724], [2.684, 3.978, 2.04], [5.855, 8.873, 6.318], [1.337, 10.982, 4.768], [2.019, 6.751, 0.351], [10.999, 3.676, 0.848], [3.629, 0.243, 7.775], [1.129, 4.472, 9.474], [6.955, 6.897, 9.771], [6.686, 5.155, 2.612], [0.191, 0.974, 0.622], [3.58, 5.689, 7.99], [1.635, 10.21, 9.712], [2.262, 2.859, 7.261], [4.261, 4.306, 5.429], [4.092, 6.62, 2.485], [0.082, 2.738, 4.132], [8.062, 1.884, 7.482], [9.244, 4.881, 5.158], [7.807, 9.328, 9.406], [5.885, 4.503, 8.738], [10.798, 7.994, 7.032], [7.192, 2.337, 3.764], [2.678, 1.916, 9.99]], "Ti": [[3.93, 8.708, 2.492], [10.826, 7.301, 3.464], [0.076, 7.198, 0.502], [5.465, 1.557, 2.934], [2.838, 0.442, 3.332], [9.573, 2.114, 0.941], [6.042, 3.994, 4.447], [4.572, 10.724, 0.791], [5.085, 6.24, 9.329], [1.008, 2.675, 2.309], [4.776, 4.658, 2.008], [3.992, 6.271, 4.54], [7.808, 9.953, 5.789], [2.688, 10.396, 6.157], [7.181, 1.496, 5.656], [3.98, 6.869, 0.466], [6.526, 7.349, 5.301], [6.161, 8.577, 10.772], [1.334, 7.302, 5.777], [5.425, 5.221, 6.892], [10.124, 4.777, 10.314], [9.208, 6.89, 6.14], [9.821, 0.934, 7.085], [3.633, 9.517, 9.286], [5.341, 10.613, 7.12], [7.258, 5.866, 0.552], [3.988, 7.691, 7.042], [6.572, 9.828, 2.475], [8.713, 7.874, 1.647], [1.861, 0.984, 8.347], [7.753, 5.453, 8.56], [1.437, 9.281, 3.477], [9.352, 9.226, 7.96], [3.296, 3.397, 3.866], [8.303, 10.231, 0.135], [8.919, 8.901, 3.999], [8.629, 3.805, 6.677], [6.755, 1.38, 0.208], [8.197, 0.68, 2.913], [10.762, 6.238, 8.093], [1.381, 1.998, 5.495], [3.13, 3.716, 9.004], [2.092, 6.11, 2.566], [6.037, 3.745, 10.541], [4.939, 9.787, 4.721], [2.596, 4.779, 6.472], [10.642, 0.699, 4.073], [1.696, 4.741, 0.412], [2.055, 0.43, 0.216], [0.716, 2.524, 10.388], [4.049, 2.194, 6.384], [7.403, 0.105, 8.583], [10.581, 10.433, 1.703], [3.608, 2.539, 0.735], [2.04, 8.835, 0.351], [0.16, 4.719, 4.843], [7.351, 3.404, 2.003], [8.831, 7.603, 10.016], [10.195, 5.127, 1.946], [6.067, 7.053, 2.649], [4.49, 1.153, 9.394], [1.023, 8.82, 8.409], [10.704, 10.986, 9.871], [6.787, 8.088, 7.972], [6.252, 2.73, 7.976], [0.34, 3.439, 7.874], [11.037, 9.665, 5.837], [9.155, 3.062, 4.055], [8.892, 2.5, 9.274], [8.338, 5.782, 3.668], [2.162, 6.409, 9.274]]}}, "structure_relaxed_by_dft": {"cubic_cell_side_angstrom": 11.04, "positions_angstrom": {"N": [[5.546, 2.708, 1.309], [9.274, 6.261, 0.496], [7.325, 6.113, 6.844], [8.008, 3.407, 11.012], [4.733, 10.631, 2.82], [8.637, 9.849, 2.154], [9.504, 4.392, 8.343], [4.124, 8.877, 0.292], [10.824, 1.694, 8.677], [2.642, 4.002, 2.02], [5.85, 8.767, 6.318], [1.351, 0.004, 4.808], [2.039, 6.762, 0.33], [10.954, 3.685, 0.848], [3.564, 0.226, 7.77], [1.156, 4.485, 9.438], [6.893, 6.854, 9.796], [6.691, 5.145, 2.596], [0.203, 1.018, 0.611], [3.571, 5.71, 7.935], [1.598, 10.207, 9.773], [2.24, 2.866, 7.237], [4.227, 4.261, 5.425], [4.117, 6.625, 2.496], [0.135, 2.806, 4.058], [8.04, 1.874, 7.408], [9.447, 4.966, 5.28], [7.785, 9.285, 9.367], [5.682, 4.41, 8.771], [10.789, 7.991, 7.041], [7.207, 2.316, 3.753], [2.691, 1.937, 9.968]], "Ti": [[3.94, 8.723, 2.49], [10.9, 7.328, 3.376], [0.077, 7.204, 0.271], [5.451, 1.54, 2.995], [2.855, 0.444, 3.284], [9.54, 2.165, 0.884], [6.047, 3.953, 4.446], [4.676, 10.752, 0.797], [5.039, 6.22, 9.326], [0.96, 2.559, 2.223], [4.787, 4.652, 1.996], [3.956, 6.217, 4.527], [7.714, 9.853, 5.872], [2.652, 10.325, 6.175], [7.161, 1.434, 5.639], [4.004, 6.894, 0.46], [6.536, 7.229, 5.32], [6.143, 8.603, 10.726], [1.331, 7.325, 5.814], [5.387, 5.161, 6.884], [9.947, 4.742, 10.346], [9.228, 6.854, 6.168], [9.79, 0.903, 7.049], [3.578, 9.497, 9.313], [5.252, 10.486, 7.137], [7.235, 5.821, 0.554], [4.036, 7.666, 7.011], [6.625, 9.766, 2.472], [8.811, 7.878, 1.671], [1.843, 1.027, 8.351], [7.651, 5.312, 8.667], [1.441, 9.364, 3.572], [9.328, 9.171, 7.968], [3.252, 3.39, 3.839], [8.328, 10.172, 0.128], [8.884, 8.862, 4.028], [8.338, 3.962, 6.598], [6.847, 1.415, 0.12], [8.219, 0.703, 2.882], [10.742, 6.299, 8.219], [1.364, 2.034, 5.487], [3.255, 3.694, 8.915], [2.141, 6.094, 2.479], [5.923, 3.713, 10.573], [5.008, 9.743, 4.693], [2.576, 4.792, 6.452], [10.635, 0.756, 4.103], [1.639, 4.749, 0.371], [2.084, 0.442, 0.246], [0.724, 2.55, 10.336], [4.045, 2.214, 6.356], [7.339, 0.046, 8.536], [10.585, 10.474, 1.727], [3.586, 2.537, 0.746], [2.041, 8.848, 0.479], [0.249, 4.796, 4.707], [7.352, 3.391, 2.014], [8.762, 7.551, 10.008], [10.204, 5.196, 1.919], [6.087, 7.035, 2.719], [4.483, 1.112, 9.371], [0.981, 8.824, 8.471], [10.692, 0.008, 9.889], [6.807, 7.935, 7.936], [6.213, 2.697, 7.971], [0.323, 3.533, 7.865], [10.985, 9.657, 5.826], [9.137, 3.095, 4.12], [8.842, 2.518, 9.152], [8.33, 5.712, 3.73], [2.188, 6.43, 9.25]]}}, "run_times": ["tight r²SCAN relaxation in our DFT code, 3 runs (97 to 103 atoms): 42 to 50 s each on 16 vCPUs (AMD EPYC, Intel Xeon).", "r²SCAN relaxations in our DFT code at a strain of each sign, 13 runs (97 to 103 atoms): 50 to 122 s each on 16 vCPUs (AMD EPYC)."]}